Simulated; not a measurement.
{"formula": "CsMgGaF6", "space_group": "Imma", "property": "electric field gradients and quadrupole couplings", "method": {"name": "r²SCAN", "program": "dft", "known_error": "In our tests on 74 crystals, 83 quadrupole couplings of various elements lay typically 10% from the measured ones, and within 25% four times in five, though small ones can be far off."}, "notes": ["The gradients are for atoms at rest. Vzz is the tensor's principal value of largest size. A coupling is the size of eQVzz/h, for the isotope's tabulated quadrupole moment Q (Stone, IAEA, INDC(NDS)-0833, 2021). A site's number counts its element's sites in the structure's order.", "The remaining notes are on the crystal's structure and ground state.", "The gap of a halide in r²SCAN is typically 25 to 35% too narrow, by our tests."], "caution": "Some of these results are doubtful; see the notes after them.", "structure": {"cell": {"a": 7.225, "b": 7.267, "c": 10.231}, "sites": [["Cs", "4e", 0, 0.25, 0.6179], ["Mg", "4c", 0.25, 0.25, 0.25], ["Ga", "4a", 0, 0, 0], ["F", "4e", 0, 0.25, 0.32], ["F", "4e", 0, 0.25, 0.9362], ["F", "16j", 0.1853, 0.0528, 0.1219]], "relaxed_in": "r²SCAN", "starting_structure": "a calculated one from the Materials Project"}, "values": {"sites": {"Cs": {"Vzz_1e21_V_per_m2": 0.78, "asymmetry": 0.89, "isotope": "133Cs", "quadrupole_coupling_size_MHz": 0.065, "highest_NQR_line_MHz": 0.013}, "Mg": {"Vzz_1e21_V_per_m2": -1.39, "asymmetry": 0.03, "isotope": "25Mg", "quadrupole_coupling_size_MHz": 6.67, "highest_NQR_line_MHz": 2.0}, "Ga": {"Vzz_1e21_V_per_m2": 4.99, "asymmetry": 0.07, "Vzz_axis": "towards a neighbouring F", "isotope": "69Ga", "quadrupole_coupling_size_MHz": 20.6, "highest_NQR_line_MHz": 10.3}, "F1": {"Vzz_1e21_V_per_m2": 3.55, "asymmetry": 0.37}, "F2": {"Vzz_1e21_V_per_m2": 11.2, "asymmetry": 0.31}, "F3": {"Vzz_1e21_V_per_m2": 9.51, "asymmetry": 0.22}}}, "ground_state": {"method": "r²SCAN", "program": "dft", "energy_above_hull_meV_per_atom": 0, "magnetic_order": "none"}, "notes_on_the_results": {"notes": ["Among the atoms of Ga, Vzz lies along 2 different directions.", "By Löwdin's projections, Ga's p orbital along the axis of Vzz holds 0.37 electrons, and the two across it 0.38 each on average. These counts move charge from anions to cations, so they compare only between sites with like neighbours, and to about 0.03 electron. In our tests an imbalance of under 0.2 electron followed the gradient poorly.", "Where the asymmetry is near 1, Vzz's sign and axis say little."]}, "run_times": {"this_property": ["r²SCAN single point with electric field gradients (18 atoms, 5×5×5 k-mesh): 23 s on 4 vCPUs (Intel Xeon).", "r²SCAN single point (18 atoms, 5×5×5 k-mesh): 27 s on 4 vCPUs (Intel Xeon).", "Together these used 3.3 vCPU-minutes."]}}